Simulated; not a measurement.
{"step": "TaCl* + H* → Ta* + HCl*", "face": "Al₃Ta(110)", "about": "Part of a network of reactions for the thermal atomic layer deposition of Al3Ta on itself. The slab was cut from the crystal at rev-vdW-DF2's lattice (a = 3.846, c = 8.550 Å), and is 8.1 Å thick, with its lowest 57% of atoms held and Al outermost. In rev-vdW-DF2 it had the lowest surface energy of 23 endings of 9 low-index faces that aren't polar, each in its smallest cell, at chemical potentials midway between those of the film's equilibria with its two neighbouring solids. In rev-vdW-DF2's tests of this slab with Cl, CO and an adatom, a finer k-mesh than the energies' moved an energy of adsorption by up to 0.01 eV (0.7%), a wider cell (where the site was the same) by 0.01 eV (0.6%), and more held layers by 0.04 eV (2.3%), where the percentages are of those energies' mean size.", "method": "Plane-wave PAW DFT in our DFT code. rev-vdW-DF2 made the structures and vibrations, from starts that learned potentials proposed, and r²SCAN+rVV10, optB88-vdW and RPBE are single points on those structures. optB88-vdW is close kin to rev-vdW-DF2, so their agreement shows little, and RPBE has no dispersion, so it binds large fragments too weakly. A star marks what is adsorbed. Each fragment is alone in its cell on a clean face, where a film that grows is crowded and rough. Energies are electronic, with no zero-point energy unless they say so. The slab is Al66Ta18, with its lowest 48 atoms held, in a cell of 1.40 nm² by 25 Å, with a dipole correction. Its k-mesh is 2×2 shifted for structures and 3×3 for energies, which are extrapolated from a Gaussian smearing of 0.2 eV. Each energy had a search for lower electronic states. rev-vdW-DF2's also tested for a magnet, and the other methods have spin only where it found one. Wavenumbers are with the slab held still, so by the reduced mass the stretch of a bond to one of its atoms is too low, by up to about half where that atom is much the lighter. Reactants and products are each at their lowest found, and apart, from runs that aren't among those timed here. Atoms count as bonded within 1.22 times the sum of their covalent radii plus 0.1 Å, and hollows of different stacking aren't told apart.", "search": "The learned potential PET-MAD began 18 scans and 40 guesses with the bonds half made, and refined the lowest, which it also tried at 24 other places. Another learned potential climbed from 32 copies of the lowest tops. DFT tried 4 of the lowest paths, and a lower one may exist. Moves between sites and conformers are taken to be faster than the step. One calculator jumped between all these structures, which is the likely cause of any warning on its trajectory's energy.", "known_errors": ["Against 15 barriers of small molecules on Ru, Rh, Ir and NiAl, derived from measurements (three are those of functionals that match molecular beams, one of them RPBE), the mean absolute error was 0.41 eV (46% of the mean size) in rev-vdW-DF2, 0.50 (55%) in r²SCAN+rVV10, 0.35 (39%) in optB88-vdW and 0.16 (18%) in RPBE. On average rev-vdW-DF2 put the 7 from the gas 0.56 eV (77%) too low, the 5 splittings on the surface 0.29 eV (31%) too low and the 3 recombinations 0.28 eV (22%) too high. In rev-vdW-DF2, 29 differences between them of over 0.2 eV (0.87 on average) were 58% off, and 86% had the right sign. So rev-vdW-DF2 missed our pass mark (0.2 eV and 25%, with differences under 50% off and 85% right in sign). RPBE met it. Trends between faces are barely tested. No measured case had a halogen, a precursor or a large ligand, or was on Mo or a silicide.", "In all 26 whole reactions that were checked against tabulated enthalpies (of metal halides, carbonyls and RuO₄), all four methods put the way from the gaseous precursor to the film too far uphill, by a mean 1.6 to 1.9 eV a molecule (47% to 57% of the mean size). Their spread doesn't show this error, and how it's shared among the steps is unknown.", "A random 162 steps were searched again on PET-MAD alone, about three times as hard and from another seed. In rev-vdW-DF2 its top was over 0.1 eV lower (about 14% of a typical barrier) in 24, and that much higher in 11. Only 10 of the lower ones were converged saddles that lead to the products, and those were at most 0.5 eV lower.", "As a test of the program alone, VASP made r²SCAN+rVV10 single points on the same structures for 1099 steps of smaller fragments without spin. Its barriers differed from our DFT code's by a mean 0.004 eV (0.6% of their mean size), and by at most 0.03."], "outcome": "The top is a saddle that was converged on DFT's forces, with a negative curvature along its mode. DFT relaxations from its two sides gave the structures before and after it. Those could stop at 0.05 eV/Å, so either may be a shelf and no true minimum.", "top_above_the_reactants_eV": {"rev-vdW-DF2": 2.03, "r²SCAN+rVV10": 2.33, "optB88-vdW": 2.09, "RPBE": 1.98, "range": "0.35 eV, 17% of their mean size (0.30 eV without RPBE)"}, "reaction_energy_eV": {"rev-vdW-DF2": 2.05, "r²SCAN+rVV10": 2.36, "optB88-vdW": 2.11, "RPBE": 2.05, "range": "0.31 eV, 14% of their mean size (0.31 eV without RPBE)", "signs": "agree"}, "rates": {"about": "By transition-state theory, at kT/h over the highest in free energy of the top and the two sides, with no tunnelling, diffusion or count of equivalent paths. Where two fragments meet, a constant is per site, and is to be multiplied by both coverages. The adsorbate's atoms vibrate harmonically on a rigid slab, with imaginary modes and those under 50 cm⁻¹ raised to that, which understates the entropy of what is loosely bound.", "°C": [200, 300, 400], "forward": {"rev-vdW-DF2_zero_point_change_to_the_top_eV": 0.0, "rev-vdW-DF2_prefactor_over_the_top_at_300_°C_per_s": "1.1e+13", "log10_rate_constant_per_s": {"rev-vdW-DF2": [-8.6, -4.8, -2.1], "r²SCAN+rVV10": [-11.9, -7.5, -4.4], "optB88-vdW": [-9.3, -5.4, -2.6], "RPBE": [-8.2, -4.4, -1.8], "range": [3.7, 3.1, 2.6], "range_without_RPBE": [3.3, 2.7, 2.3]}}, "backward": {"rev-vdW-DF2_zero_point_change_to_the_top_eV": -0.01, "rev-vdW-DF2_prefactor_over_the_top_at_300_°C_per_s": "7.7e+11", "log10_rate_constant_per_s": {"rev-vdW-DF2": [12.2, 12.1, 12.1], "r²SCAN+rVV10": [12.3, 12.2, 12.2], "optB88-vdW": [12.2, 12.1, 12.1], "RPBE": [12.7, 12.5, 12.4], "range": [0.5, 0.4, 0.3], "range_without_RPBE": [0.1, 0.1, 0.1]}}}, "in_rev-vdW-DF2": {"apart": {"TaCl*": "Ta to 5 Al", "H*": "H to 2 Al", "Ta*": "Ta to 6 Al and 1 Ta", "HCl*": "no bond to the slab"}, "along_the_path": {"before": {"eV_against_the_top_on_the_structures_mesh": -2.61, "parting_Ta1–Cl2_Å": 2.34, "forming_Cl2–H3_Å": 3.76, "bonded": "Ta to 5 Al and 1 Ta; H to 1 Al"}, "top": {"eV_against_the_top_on_the_structures_mesh": 0.0, "parting_Ta1–Cl2_Å": 4.04, "forming_Cl2–H3_Å": 1.34, "bonded": "Ta to 4 Al and 1 Ta"}, "after": {"eV_against_the_top_on_the_structures_mesh": -0.01, "parting_Ta1–Cl2_Å": 4.52, "forming_Cl2–H3_Å": 1.34, "bonded": "Ta to 4 Al and 1 Ta"}}, "at_the_top": {"bonds_to_the_slab_Å": {"Ta1–Ta(s)": [2.5], "Ta1–Al(s)": [2.73, 2.74, 2.74, 2.75]}, "own_bonds_Å": {"Cl2–H3": 1.34}, "bader_charge_e": -0.57, "bader_charges_e": {"Ta1": -0.39, "Cl2": -0.38, "H3": 0.21}, "work_function_eV": {"clean": 4.01, "with_it": 4.52}, "d_band_centre_of_the_bonded_atoms_when_clean_eV": 0.47, "largest_move_of_a_slab_atom_Å": 0.23, "wavenumbers_cm-1": "22i 22 71 75 109 154 292 437 2115", "structure_Å": "Ta1 0.00 0.00 1.08; Cl2 0.02 3.09 3.67; H3 0.00 2.54 2.45; Ta(s) 0.00 -0.01 -1.42; Al(s) 1.36 -2.22 0.21; Al(s) -1.36 2.20 0.18; Al(s) -1.35 -2.22 0.20; Al(s) 1.36 2.19 0.17"}}, "notes": ["In r²SCAN+rVV10, RPBE the top lies below the reactants or the products, so the barrier is only the rise to the higher of those."], "notes_on_the_results": {"doubts": ["The minimum just before the top, with the reactants side by side, lies 0.58 eV below them apart, so the barrier from there is that much higher."]}, "run_times": ["a search for a fragment's poses with the learned potential PET-MAD (86 atoms): 156 s on 16 vCPUs (AMD EPYC).", "a search for a step's saddles with the learned potential PET-MAD (87 atoms): 1,641 s on 16 vCPUs (AMD EPYC).", "rev-vdW-DF2 search for a saddle and its ends in our DFT code, with the learned potential PET-MAD choosing the steps, 2 runs (87 atoms): 555 to 757 s each on 16 vCPUs (AMD EPYC, Intel Xeon).", "rev-vdW-DF2 relaxation of a slab in our DFT code (84 atoms): 35 s on 16 vCPUs (AMD EPYC).", "rev-vdW-DF2 single point on a slab in our DFT code, with a search for lower electronic states, 3 runs (84 to 87 atoms): 18 to 240 s each on 16 vCPUs (AMD EPYC).", "r²SCAN+rVV10 single point on a slab in our DFT code, with a search for lower electronic states, 2 runs (84 to 87 atoms): 126 to 142 s each on 16 vCPUs (AMD EPYC).", "optB88-vdW single point on a slab in our DFT code, with a search for lower electronic states, 2 runs (84 to 87 atoms): 29 to 52 s each on 16 vCPUs (AMD EPYC).", "RPBE single point on a slab in our DFT code, with a search for lower electronic states, 2 runs (84 to 87 atoms): 28 to 68 s each on 16 vCPUs (AMD EPYC, Intel Xeon).", "searches for saddles and their ends with a learned potential, and not DFT (87 atoms): 27 s on one shared H100.", "rev-vdW-DF2 force constants of an adsorbate by finite differences in our DFT code (87 atoms): 378 s on 16 vCPUs (Intel Xeon)."]}